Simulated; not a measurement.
{"formula": "Bi2NiMnO6", "space_group": "P2_1/c", "property": "magnetic ordering temperature, exchange couplings and magnons", "method": {"name": "r²SCAN+U (U = 2.4 eV on Ni and 1.7 eV on Mn) fit to collinear orders' energies, with a classical Monte Carlo", "program": "The DFT code and UppASD 6.0.2", "known_error": "On oxides and fluorides with a U it was mostly too low, and came within a quarter of the measured ordering temperature for 7 of 9 in our first test but only 1 of 11 in a second, where it gave 0.1 to 2 times the measured one, and it was far too high for a ferromagnetic iodide."}, "notes": ["The couplings are from the energies of collinear orders, with the relaxed crystal held. 26 runs were made, in cells of up to 40 atoms. The k-meshes have 24 to 36 points.", "The magnons are from linear spin-wave theory without anisotropy.", "The Curie–Weiss temperature is much rougher than an ordering temperature, and can have the wrong sign where couplings compete.", "A coupling's neighbours are the number of such pairs that an atom of its first site has, on average.", "With a U the couplings and magnons may still be too strong. Classical spins order too low, which can hide that in the temperature.", "The values leave out spin–orbit coupling.", "The remaining notes are on the crystal's structure and ground state.", "In our tests on oxides, the gap in r²SCAN with a U missed measured ones by 0.5 eV on average, and was about as often too wide as too narrow.", "r²SCAN+U can choose the wrong magnetic order, or give one to a crystal that really has none."], "structure": {"cell": {"a": 5.359, "b": 5.624, "c": 9.371, "beta": 124.77}, "sites": [["Bi", "4e", 0.235, 0.0554, 0.7425], ["Ni", "2a", 0, 0, 0], ["Mn", "2d", 0.5, 0, 0.5], ["O", "4e", 0.1702, 0.1888, 0.4662], ["O", "4e", 0.2586, 0.7198, 0.4525], ["O", "4e", 0.3442, 0.0291, 0.2589]], "relaxed_in": "r²SCAN+U (U = 2.4 eV on Ni and 1.7 eV on Mn)", "starting_structure": "a calculated one from the Materials Project"}, "values": {"curie_temperature_K": 147, "mean_field_temperature_K": 216, "curie_weiss_temperature_K": 201, "model_keeps_the_order": true, "magnon_bandwidth_meV": 99, "spin_wave_stiffness_meV_Å2": 90, "exchange_stiffness_pJ_per_m": 1.6, "mean_spins_with_what_they_induce_μB": {"Ni": 2.0, "Mn": 3.0}, "chief_couplings": [{"pair": "Ni–Mn", "distance_Å": 3.85, "neighbours": 2, "J_meV": 10.1}, {"pair": "Ni–Mn", "distance_Å": 3.88, "neighbours": 4, "J_meV": 9.9}, {"pair": "Ni–Mn", "distance_Å": 6.81, "neighbours": 2, "J_meV": -0.15}, {"pair": "Ni–Ni", "distance_Å": 5.36, "neighbours": 2, "J_meV": -0.33}, {"pair": "Ni–Ni", "distance_Å": 5.47, "neighbours": 8, "J_meV": 0.18}, {"pair": "Ni–Ni", "distance_Å": 5.62, "neighbours": 2, "J_meV": 0.31}, {"pair": "Ni–Ni", "distance_Å": 7.7, "neighbours": 2, "J_meV": -0.9}, {"pair": "Ni–Ni", "distance_Å": 7.77, "neighbours": 2, "J_meV": -2.3}, {"pair": "Mn–Mn", "distance_Å": 5.36, "neighbours": 2, "J_meV": 0.9}, {"pair": "Mn–Mn", "distance_Å": 5.47, "neighbours": 4, "J_meV": -0.8}, {"pair": "Mn–Mn", "distance_Å": 5.62, "neighbours": 2, "J_meV": -0.44}]}, "measured": ["Measured on Bi2NiMnO6 (C2): Curie temperature 140 K (bulk).", "Measured on Bi2NiMnO6 (C2): Curie temperature 140 K (by SQUID magnetometry, on a polycrystal).", "Measured on Bi2NiMnO6 (distorted double perovskite): Curie temperature 140 K (synthesised at 6 GPa).", "Measured on Bi2NiMnO6 (C2): Curie-Weiss temperature 140 K (roughly, from the magnetic susceptibility, on a polycrystal).", "Measured on Bi2NiMnO6 (monoclinic double perovskite, C2): Curie-Weiss temperature 140 K (ceramic, approximate, at 10 kOe)."], "ground_state": {"method": "r²SCAN+U", "program": "dft", "energy_above_hull_meV_per_atom": 19, "magnetic_order": "ferromagnetic"}, "notes_on_the_results": {"notes": ["They are fitted to E = −Σ J e·e over pairs of unit vectors, so a positive J favours parallel spins. There are 16 couplings, out to 7.8 Å, which take in those of longer bonds. Of the couplings, 3 are too small to tell from none, and taken as none. The fit has no separate term for 2 bonds within that reach. The fit misses the energies by 0.15 meV per spin, where those energies span 60 meV per spin.", "All of one atom's couplings add up to: Ni +54.5, Mn +57.3 meV.", "In the model this order is stable against every small turn, so no spiral, canting or other order lies lower.", "With the same couplings, quantum spins that all had one S would have mean-field and Curie–Weiss temperatures (S + 1)/S times as large as these classical ones. But the model's moments differ in size, and if the real spins do too, no such factor holds."]}, "run_times": {"this_property": ["r²SCAN+U single point, 24 runs (spin-polarised): from 8 s (20 atoms, 36 k-points) to 28 s (40 atoms, 24 k-points) on 16 vCPUs, summing to 7.9 min.", "r²SCAN+U single point, 2 runs (20 atoms, 36 k-points, spin-polarised): 22 to 23 s each on 4 vCPUs (AMD EPYC).", "UppASD, classical Heisenberg Monte Carlo temperature scan with the model's ground state and spin waves (4 spins and 40 couplings per cell, supercells of some thousands of spins): 39 s on 16 vCPUs (AMD EPYC).", "Together these used 2.3 vCPU-hours."]}}